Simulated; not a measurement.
{"formula": "BaIn2Ge2", "space_group": "I4/mmm", "property": "Bader charges", "method": {"name": "r²SCAN, with Bader's analysis of the density", "program": "our DFT code", "known_error": "In our tests on over 100 crystals, our DFT code's and VASP's mean charges of an element differed by 0.01 e in the median, and by about 0.3 e at most, in perchlorates, where our DFT code's match a calculation with all the electrons."}, "notes": ["A Bader charge is not an oxidation state: in a salt it's usually smaller, and in an alloy it also counts how the atoms share the space.", "Our own script averages the atoms' charges, and gives any maximum of the density on a bond between two like atoms of a non-metal or metalloid to those atoms.", "Electrons between the atoms, as in an electride, count as an atom's unless the density has a maximum there."], "caution": "The crystal's structure or ground state is in some doubt; see the notes after the results.", "structure": {"cell": {"a": 5.039, "c": 10.684}, "sites": [["Ba", "2a", 0, 0, 0], ["In", "4e", 0, 0, 0.3666], ["Ge", "4d", 0, 0.5, 0.25]], "relaxed_in": "r²SCAN", "starting_structure": "a calculated one from the Open Quantum Materials Database"}, "values": {"mean_charges_e": {"Ba": 1.31, "In": 0.03, "Ge": -0.68}, "mean_basin_volumes_Å3": {"Ba": 28.7, "In": 26.0, "Ge": 27.5}}, "ground_state": {"method": "r²SCAN", "program": "our DFT code", "energy_above_hull_meV_per_atom": 44, "magnetic_order": "none"}, "notes_on_the_results": {"notes": ["The remaining notes are on the crystal's structure and ground state.", "Another structure of this formula, one from Alexandria in space group P-3m1, lies 44 meV per atom below the crystal."]}, "run_times": {"this_property": ["Our DFT code, r²SCAN single point with Bader charges (5 atoms, 800 k-points): 28 s on 4 vCPUs (Intel Xeon)."]}}